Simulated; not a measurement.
{"material": "amorphous Si₇₃C₂₇ at 2.223 g/cm³", "nominal_atomic_percent": {"C": 27.0, "Si": 73.0}, "how_its_cells_were_made": "Learned potentials (NEPs) cooled 6 melts of about 100 atoms (starting temperature 3100 to 3400 K) at 6.7 to 430 K/ps, at the stated density. Of several coolings of each, the amorphous one of lowest energy was annealed by the learned potential PET-MAD. The amorphous ones were 6 from the NEP fitted to PBEsol. VASP, in r²SCAN+rVV10 without spin, then relaxed each glass's atoms at 0 K. Springs hindered gas molecules from forming while it was hot. The density is an input. So fast a quench leaves far more dangling bonds than a real film has, and the composition may really crystallise or unmix.", "cell": "Number 2 of 6. One cell's values scatter about the glass's.", "atoms_in_the_cell": {"C": 27, "Si": 73}, "structure": {"method": "A learned potential's quench, last relaxed in r²SCAN+rVV10 by our DFT code.", "cubic_cell_side_angstrom": 12.105, "positions_angstrom": {"C": [[5.45, 10.52, 6.84], [0.37, 9.33, 10.75], [5.34, 1.42, 1.59], [12.1, 1.38, 2.46], [10.29, 0.68, 7.84], [0.79, 11.15, 7.9], [7.74, 10.0, 4.71], [7.93, 1.0, 3.56], [2.6, 0.52, 3.35], [0.03, 5.36, 5.98], [2.76, 1.09, 9.37], [10.14, 11.55, 3.65], [10.23, 2.25, 5.14], [3.67, 3.73, 6.99], [5.25, 11.78, 4.21], [0.78, 2.46, 7.5], [3.32, 9.82, 2.51], [1.52, 2.96, 4.72], [7.5, 11.05, 1.81], [2.68, 3.27, 1.99], [0.29, 10.29, 1.98], [9.72, 8.7, 2.66], [2.72, 10.21, 5.55], [11.86, 9.45, 5.08], [4.64, 2.67, 4.29], [0.38, 0.33, 5.47], [3.35, 0.82, 6.31]], "Si": [[11.66, 4.79, 2.34], [0.69, 5.37, 0.28], [4.34, 5.74, 9.83], [2.75, 4.91, 8.22], [5.88, 3.17, 0.79], [7.71, 4.71, 0.91], [11.55, 6.72, 7.26], [0.8, 8.06, 4.29], [0.87, 3.55, 9.1], [11.24, 0.86, 4.17], [3.24, 3.77, 5.04], [6.34, 0.91, 9.03], [8.63, 2.7, 4.01], [3.69, 11.12, 6.91], [4.84, 0.17, 0.17], [6.27, 5.83, 8.37], [10.61, 6.45, 9.4], [6.24, 7.7, 2.41], [9.39, 7.19, 3.9], [11.61, 10.32, 0.15], [2.44, 11.31, 8.88], [9.59, 3.66, 1.98], [6.81, 1.85, 6.94], [9.23, 1.2, 6.49], [1.0, 3.0, 2.89], [1.97, 1.14, 5.0], [11.63, 7.64, 11.2], [6.26, 3.81, 4.5], [4.99, 1.16, 5.41], [8.59, 8.58, 5.73], [5.65, 4.0, 6.9], [6.69, 10.7, 0.08], [1.65, 8.91, 2.31], [1.4, 1.81, 10.62], [3.43, 5.0, 2.62], [10.05, 11.82, 9.37], [2.86, 8.24, 5.36], [2.3, 9.69, 10.85], [5.96, 8.32, 0.14], [0.91, 10.7, 5.94], [5.94, 5.25, 2.6], [3.83, 1.92, 2.71], [4.37, 3.67, 11.13], [11.58, 6.15, 4.29], [7.92, 9.45, 2.86], [10.61, 1.57, 1.2], [11.04, 9.98, 3.37], [4.52, 8.66, 3.63], [12.05, 0.72, 7.32], [2.41, 6.84, 1.11], [6.4, 0.3, 2.8], [0.13, 3.42, 5.94], [3.04, 10.89, 0.82], [8.29, 6.67, 9.47], [2.74, 2.05, 7.59], [7.35, 7.91, 7.71], [1.68, 6.45, 6.75], [5.89, 10.21, 5.05], [6.61, 10.08, 8.1], [9.02, 0.11, 2.27], [4.4, 1.41, 10.25], [11.64, 10.06, 8.88], [9.93, 8.42, 0.74], [7.68, 11.34, 9.96], [11.39, 0.49, 11.3], [3.77, 7.64, 11.33], [3.47, 11.1, 3.89], [10.8, 8.83, 6.57], [1.25, 12.04, 2.09], [11.41, 4.6, 10.54], [7.95, 7.04, 11.82], [8.63, 11.71, 4.78], [2.28, 3.42, 0.13]]}}, "density": {"method": "It's an input.", "g_per_cm3": 2.22}, "pressure": {"method": "The static pressure at that density, in r²SCAN+rVV10 by our DFT code.", "known_error": "It was within 1.5 GPa of VASP's in 19 films. It depends on the quench, and isn't a prediction of a deposited film's stress.", "gpa": -8.2}, "thermal_conductivity": {"method": "Calculated by the harmonic theory of Allen and Feldman, in r²SCAN+rVV10 without spin, by our plane-wave PAW DFT code. That relaxed the cell's atoms again at its volume, to 0.003 eV/Å, and found its force constants by perturbation theory, at 500 eV and the k-point (¼, ¼, ¼). They were interpolated to 4×4×4 wavevectors. The long-ranged forces of the Born charges are left out in this cell, where the filled and empty levels at that k-point, which may be a defect's, lie within 0.5 eV, and the levels there are smeared by 0.05 eV. A mode's diffusivity sums its couplings to the others by the heat flux, and we gave that sum's delta function a Gaussian's standard deviation of 1.2 meV, which is four spacings of the lower half of the modes. The modes have Bose–Einstein statistics, and the structure is frozen at every temperature. Anharmonicity, the long free paths of sound waves, any electrons' heat and a film's interfaces are left out.", "known_error": "It failed its check, and can read far too low. For 17 films of silicon nitride, silicon and carbon at room temperature, it gave a median 0.7 of the measured value, and 0.4 to 1.0 for eight in ten. It told them apart no better than one constant does. Hydrogenated silicon came out at a third of the measured value, and a bulk diamond-like carbon at under a tenth. Three carbon films read 0.8 to 1.5 at room temperature, and 0.4 to 0.9 at 100 K.", "cautions": ["Some of these results are doubtful; see the notes after them."], "at_300_k_w_per_m_k": 0.696, "along_x_y_and_z_at_300_k_w_per_m_k": [0.769, 0.606, 0.713], "by_temperature_w_per_m_k": {"100 K": 0.367, "150 K": 0.516, "200 K": 0.606, "250 K": 0.661, "300 K": 0.696, "400 K": 0.736, "500 K": 0.756, "600 K": 0.768}, "notes_on_the_results": {"cautions": ["In this cell, halving or doubling the Gaussian changes the value at 100 K by 14%."]}}, "notes_on_the_results": {"remarks": ["The cells that count have small voids, as 3% of their volume lies over 2.5 Å from any atom."]}, "run_times": ["r²SCAN+rVV10 relaxation, perturbation theory and Allen–Feldman sums in our DFT code (100 atoms): 648 s on 16 vCPUs (AMD EPYC)."]}